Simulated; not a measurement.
{"formula": "SrBi2ScO6", "space_group": "R3", "property": "magnetocrystalline anisotropy and orbital moments", "method": {"name": "r²SCAN with spin–orbit coupling, by second variation with a local stand-in for r²SCAN's exchange–correlation kernel in the spins' response", "program": "dft", "known_error": "On 20 ferromagnetic metals in our tests, given their measured structures and orders, it had the measured easy direction for 15 and the anisotropy constant within a factor of two for 10, but another order can reverse its sign."}, "notes": ["These values belong to the calculated collinear order, which may well not be the real one, and another order would have others.", "The finest k-mesh has 2,744 points, with 92 empty bands and a smearing of 0.1 eV.", "An element's sites are numbered as they come in the structure.", "The remaining notes are on the crystal's structure and ground state.", "Without a U, r²SCAN can turn an insulating oxide or halide with moments into a metal.", "r²SCAN can give a metal moments that are too large, or that the real one lacks, and can choose the wrong order."], "caution": "The crystal's structure or ground state is in some doubt; see the notes after the results.", "values": {"anisotropy_constant_MJ_per_m3": null}, "structure": {"cell": {"a": 5.852, "c": 15.33}, "sites": [["Sr", "3a", 0, 0, 0], ["Bi", "3a", 0, 0, 0.2193], ["Bi", "3a", 0, 0, 0.7286], ["Sc", "3a", 0, 0, 0.5173], ["O", "9b", 0.0124, 0.3836, 0.7918], ["O", "9b", 0.0827, 0.7046, 0.2837]], "relaxed_in": "r²SCAN", "starting_structure": "a calculated one from the Alexandria database"}, "ground_state": {"method": "r²SCAN", "program": "dft", "energy_above_hull_meV_per_atom": 129, "magnetic_order": "ferromagnetic", "kind_of_order_is_decided_in_this_method": false}, "notes_on_the_results": {"notes": ["None of the figures below is given as a value, since it is an oxide or a halide that comes out as a metal, which is often false and then spoils the anisotropy.", "Spin–orbit coupling is added to the collinear state by second variation. In r²SCAN the spin moments within atomic spheres are Bi1 0.10, O1 0.10, O2 0.15 μB. The net spin moment gives μ₀M = 0.07 T. The magnetic atoms are taken to be those of Bi1, O1 and O2.", "The easy axis comes out as c. Spins at right angles to it, along a, cost 0.070 meV per magnetic atom more, so K = 0.52 MJ/m³, to within about 0.01 from the k-points and their smearing.", "Orbital moments within atomic spheres, in second variation, with the spins along c and then along a, and positive where parallel to the atom's spin: Bi1 0.002 and 0.002 μB.", "The remaining notes are on the crystal's structure and ground state.", "The magnetic order is undecided, since the lowest states are too close to rank with confidence.", "By the formula's charges, its Bi has a partly filled s shell, so in the real crystal those ions may split into two valences, and have no moments. In our tests the lowest forms of BaBiO₃, SrBiO₃ and BiO₂ had two Bi sites and no moments."]}, "run_times": {"this_property": ["r²SCAN single point with force-theorem magnetic anisotropy, 2 runs (10 atoms, 7×7×7 k-mesh, spin-polarised): 37 s and 2.3 min (14×14×14 k-mesh for the non-self-consistent bands) on 16 vCPUs (AMD EPYC).", "pymatgen, Ewald sums of magnetic dipoles: 1 s on 4 vCPUs (AMD EPYC).", "Together these used 47 vCPU-minutes."]}}